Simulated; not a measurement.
{"formula": "YCo6Si6", "space_group": "P6/mmm", "property": "electric field gradients and quadrupole couplings", "method": {"name": "r²SCAN", "program": "dft", "known_error": "In our tests on 74 crystals, 83 quadrupole couplings of various elements lay typically 10% from the measured ones, and within 25% four times in five, though small ones can be far off."}, "notes": ["The gradients are for atoms at rest. Vzz is the tensor's principal value of largest size. A coupling is the size of eQVzz/h, for the isotope's tabulated quadrupole moment Q (Stone, IAEA, INDC(NDS)-0833, 2021). A site's number counts its element's sites in the structure's order.", "The remaining notes are on the crystal's structure and ground state.", "r²SCAN puts the magnetic metals Cr, Fe and Co too low in energy beside many of their compounds, so one that has been made can seem unstable, most of all where that element is among its competing phases."], "caution": "Some of these results are doubtful; see the notes after them.", "structure": {"cell": {"a": 4.903, "c": 7.553}, "sites": [["Y", "1a", 0, 0, 0], ["Co", "6i", 0.5, 0, 0.2526], ["Si", "2c", "1/3", "2/3", 0], ["Si", "2d", "1/3", "2/3", 0.5], ["Si", "2e", 0, 0, 0.3491]], "relaxed_in": "r²SCAN", "starting_structure": "a guess, made by putting other elements into a known structure and scaling its cell"}, "values": {"sites": {"Y": {"Vzz_1e21_V_per_m2": -2.65, "asymmetry": 0.0}, "Co": {"Vzz_1e21_V_per_m2": -2.35, "asymmetry": 0.18, "Vzz_axis": "at right angles to c", "isotope": "59Co", "quadrupole_coupling_size_MHz": 23.9, "highest_NQR_line_MHz": 5.11}, "Si1": {"Vzz_1e21_V_per_m2": -4.14, "asymmetry": 0.0}, "Si2": {"Vzz_1e21_V_per_m2": -6.66, "asymmetry": 0.0}, "Si3": {"Vzz_1e21_V_per_m2": -5.69, "asymmetry": 0.0}}}, "ground_state": {"method": "r²SCAN", "program": "dft", "energy_above_hull_meV_per_atom": 168, "magnetic_order": "none"}, "notes_on_the_results": {"notes": ["By Löwdin's projections, Co's d orbitals hold 8.00 electrons, and dxy + dx²−y² − (dxz + dyz)/2 − dz² is +0.07, with z along the axis of Vzz. These counts move charge from anions to cations, so they compare only between sites with like neighbours, and to about 0.03 electron. A positive imbalance makes Vzz more positive, but uneven p orbitals, which aren't counted, often outweigh it.", "At Y, Si1, Si2 and Si3, a coarser mesh of k-points may change the gradient by up to a quarter, or by 0.04 × 10²¹ V/m² where it is small."]}, "run_times": {"this_property": ["r²SCAN single point with electric field gradients (13 atoms, 1,521 k-points): 7 s on 16 vCPUs (AMD EPYC).", "r²SCAN single point with electric field gradients (13 atoms, 700 k-points): 13 s on 4 vCPUs (AMD EPYC).", "r²SCAN single point (13 atoms, 700 k-points): 19 s on 4 vCPUs (AMD EPYC).", "Together these used 4.0 vCPU-minutes."]}}